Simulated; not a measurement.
{"formula": "CoIr3", "space_group": "Pmm2", "property": "magnetic ground state among collinear orders", "method": {"name": "r²SCAN", "program": "dft", "known_error": "On metals of V to Ni other than oxides and halides in our tests, it told rightly whether a magnet has a net moment or is an antiferromagnet in 82 of 96, made strong magnets' net moments 14% too large on average, and gave moments to 13 of 22 that have no magnetic order. Its competing phases and elements may have used any of our builds. Put on one zero, their energies agreed within 0.13 meV per atom in nine of ten, but about one magnetic run in fifty ended in another state."}, "notes": ["The moments are spins alone, and a site's is that within a sphere whose radius is about 0.4 of its atom's shortest bond.", "A label such as Ir1 counts that element's sites, in the structure's order.", "The values with spin–orbit coupling rest on a further run, with no atom moved and the spins started along c. All the others leave it out.", "Moments that are too large can reverse the polarisation's sign, as they do in iron.", "r²SCAN puts the magnetic metals Cr, Fe and Co too low in energy beside many of their compounds, so one that has been made can seem unstable, most of all where that element is among its competing phases.", "In our tests r²SCAN made most magnetic metals' net moments too large, a few by over half. A weak moment can be several times too large, and even a large one may not be real."], "caution": "Some of these results are doubtful; see the notes after them.", "values": {"magnetic_order": "ferromagnetic", "kind_of_order_is_decided_in_this_method": true, "net_moment_μB_per_formula_unit": 3.01, "magnetisation_T": 0.64, "site_moments_μB": {"Co": 2.17, "Ir1": 0.21, "Ir2": 0.33, "Ir3": 0.44}, "spin_polarisation_at_fermi_level_percent": -25, "with_spin_orbit": {"sizes_of_spin_moments_μB": {"Co": 2.15, "Ir": {"from": 0.2, "to": 0.43}}, "net_spin_moment_μB_per_formula_unit": 2.97}, "without_it_on_the_same_k_points": {"sizes_of_spin_moments_μB": {"Co": 2.17, "Ir": {"from": 0.21, "to": 0.44}}, "net_spin_moment_μB_per_formula_unit": 3.01}, "list_of_orders": [{"order": "parallel spins", "energy_meV_per_magnetic_atom": 0}, {"order": "spins opposed in none of the Co–Co pairs at 2.70 Å, none at 4.31 Å and half at 4.67 Å", "energy_meV_per_magnetic_atom": 24}, {"order": "spins opposed in none of the Co–Co pairs at 2.70 Å, none at 4.31 Å and all at 4.67 Å", "energy_meV_per_magnetic_atom": 29}, {"order": "spins opposed in none of the Co–Co pairs at 2.70 Å, all at 4.31 Å and all at 4.67 Å", "energy_meV_per_magnetic_atom": 45}, {"order": "spins opposed in all of the Co–Co pairs at 2.70 Å, all at 4.31 Å and none at 4.67 Å", "energy_meV_per_magnetic_atom": 73}]}, "structure": {"cell": {"a": 2.701, "b": 4.31, "c": 4.673}, "sites": [["Co", "1a", 0, 0, 0], ["Ir", "1b", 0, 0.5, 0.3283], ["Ir", "1c", 0.5, 0, 0.499], ["Ir", "1d", 0.5, 0.5, 0.8353]], "relaxed_in": "r²SCAN", "starting_structure": "a calculated one from the Alexandria database"}, "ground_state": {"method": "r²SCAN", "program": "dft", "energy_above_hull_meV_per_atom": 32}, "notes_on_the_results": {"notes": ["By their coarse meshes of k-points, the list's energies can be several meV off.", "The polarisation is averaged over about 0.1 eV, and is negative since it favours the minority spin.", "Another structure of this formula, one built by analogy with a form of NiIr₃, in space group I4/mmm, lies 30 meV per atom below the crystal.", "This is the lowest state found from 12 collinear starts. The list's distances and energies, per Co, are from rougher runs with fewer k-points, on the structure relaxed from parallel spins. With the two compared states relaxed and with the full k-points, the best other state of short period (spins opposed in none of the pairs at 2.70 Å, none at 4.31 Å and all at 4.67 Å) lies 23 meV per Co higher. An order that turns over less often, as with two layers up and two down, or unevenly, as with one spin in four, lies closer to parallel spins, at +20 meV per Co with the full k-points, but isn't counted as the best other state. The list leaves out further states, from +97 up."]}}